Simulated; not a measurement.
{"formula": "Sr2MgIrO6", "space_group": "I4/m", "property": "relaxed structure and formation energy", "method": {"name": "r²SCAN", "program": "dft", "known_error": "On oxides and halides in our tests, it missed measured formation enthalpies by 0.07 eV per atom and volumes by 1% on average. Its competing phases and elements may have used any of our builds. Put on one zero, their energies agreed within 0.13 meV per atom in nine of ten, but about one magnetic run in fifty ended in another state."}, "notes": ["A learned potential took the relaxation's first steps, and DFT finished it. No distortion of lower symmetry was looked for, except any that an order of spins or orbitals brings, so the crystal may be unstable against one.", "The values with spin–orbit coupling rest on a further run, with no atom moved and the spins started along c. All the others leave it out.", "The hull is built from a list of measured and predicted phases of these elements, in the same method. Most of those were relaxed by a learned potential and then loosely by DFT, which in a few left the potential's cell as it was.", "In our tests the cohesive energies of 22 transition metals missed by 0.4 eV per atom on average, and a compound carries its elements' errors in proportion.", "A label such as O1 counts that element's sites, in the structure's order.", "The formation energy is relative to fcc Sr (ferromagnetic in r²SCAN, unlike the real metal; the moments lower that metal by about 8 meV per Sr atom), hcp Mg, fcc Ir and O₂ molecules.", "Its gap is called direct or indirect in the zone of the magnetic cell, which is twice as large as the crystal's primitive cell and folds its bands.", "The magnetic orders were compared without spin–orbit coupling, which is strong on Ir, and can change which is lowest.", "r²SCAN can choose the wrong magnetic order, or give one to a crystal that really has none."], "caution": "Some of these results are doubtful; see the notes after them.", "values": {"formation_energy_eV_per_atom": -2.321, "energy_above_hull_meV_per_atom": 0, "cohesive_energy_eV_per_atom": 5.27, "band_gap_eV": 0.36, "gap_is_direct": false, "least_direct_gap_eV": 0.63, "density_g_per_cm3": 6.62, "volume_Å3_per_atom": 12.24, "magnetic_order": "antiferromagnetic", "net_moment_μB_per_formula_unit": 0.0, "formation_energy_with_spin_orbit_eV_per_atom": -2.33, "band_gap_with_spin_orbit_eV": 0.42, "dimensions_of_bonding": 3, "is_polar": false, "nearest_neighbours_Å": {"Ir–O": 1.92, "Mg–O": 2.04, "Sr–O": 2.61}, "neighbours": {"Sr": "12 O (4 at 2.61, 4 at 2.78 and 4 at 2.98 Å) [SrO₁₂ cuboctahedron]", "Mg": "6 O at 2.04 Å [MgO₆ octahedron]", "Ir": "6 O at 1.92 Å [IrO₆ octahedron]", "O1": "1 Ir at 1.92 Å, 1 Mg at 2.04 Å and 4 Sr at 2.78 Å", "O2": "1 Ir at 1.92 Å, 1 Mg at 2.04 Å and 4 Sr (2 at 2.61 and 2 at 2.98 Å)"}, "shortest_distances_of_other_pairs_Å": {"Sr–Mg": 3.41, "Sr–Ir": 3.41, "Sr–Sr": 3.93, "Mg–Ir": 3.93}, "lowest_mixture_of_other_formulas": [{"formula": "Sr7Ir4O19", "space_group": "C2/m", "share_of_atoms": 0.6, "formation_energy_eV_per_atom": -1.987, "structure_is_by_analogy": true}, {"formula": "MgO", "space_group": "Fm-3m", "share_of_atoms": 0.2, "formation_energy_eV_per_atom": -2.973, "structure_is_from": "the Materials Project"}, {"formula": "Sr3IrO6", "space_group": "P1", "share_of_atoms": 0.2, "formation_energy_eV_per_atom": -2.306, "structure_is_by_analogy": true}], "energy_above_that_mixture_meV_per_atom": -73}, "structure": {"cell": {"a": 5.554, "c": 7.935}, "sites": [["Sr", "4d", 0, 0.5, 0.25], ["Mg", "2a", 0, 0, 0], ["Ir", "2b", 0, 0, 0.5], ["O", "4e", 0, 0, 0.2575], ["O", "8h", 0.2241, 0.2913, 0]], "relaxed_in": "r²SCAN", "before_relaxation": {"source": "a calculated one from the Open Quantum Materials Database", "space_group": "R-3", "cell": {"a": 5.605, "c": 13.558}, "sites": [["Sr", "6c", 0, 0, 0.2503], ["Mg", "3a", 0, 0, 0], ["Ir", "3b", 0, 0, 0.5], ["O", "18f", 0.009, 0.4598, 0.2486]]}}, "notes_on_the_results": {"notes": ["The crystal's relaxation began in space group R-3 with 10 atoms in the primitive cell, and didn't keep that symmetry, though it ended within 0.03 Å of some that it had lacked.", "Through its 12 O, Sr shares faces with 6 Sr, 4 Mg and 4 Ir, and corners with 12 Sr. Through its 6 O, Mg shares faces with 8 Sr, and corners with 6 Ir. Through its 6 O, Ir shares faces with 8 Sr, and corners with 6 Mg.", "Another structure of this formula, one from the Materials Project in space group Fm-3m, lies 4 meV per atom above the crystal, which counts as a tie, and has nearly the same volume.", "The magnetic order is undecided, since the states that were compared may fill their orbitals differently.", "Without a U, the gap in r²SCAN of a compound with moments on an open d shell can be several times too narrow."]}, "run_times": {"relaxation_and_ground_state": ["The learned potential PET-MAD, first guess at the structure, which DFT may not use (10 atoms): 16 s on 4 vCPUs (AMD EPYC).", "r²SCAN single point, 5 runs (10 atoms): from 7 s (162 k-points, light settings) to 19 s (7×7×7 k-mesh, spin-polarised) on 4 vCPUs (AMD EPYC), summing to 55 s.", "r²SCAN single point, 6 runs (spin-polarised): from 6 s (20 atoms, 81 k-points, light settings) to 15 s (20 atoms, 108 k-points, light settings) on 16 vCPUs (AMD EPYC), summing to 63 s.", "r²SCAN relaxation, 4 runs (spin-polarised): from 13 s (10 atoms, 7×7×7 k-mesh, 7 steps) to 34 s (20 atoms, 72 k-points, 11 steps) on 16 vCPUs (AMD EPYC), summing to 87 s.", "r²SCAN single point with band energies, 3 runs (20 atoms, spin-polarised): from 14 s (60 k-points, bands at 14 k-points) to 41 s (150 k-points, bands at 275 k-points) on 16 vCPUs (AMD EPYC), summing to 75 s.", "r²SCAN+SOC single point with band energies (20 atoms, 60 k-points, bands at 14 k-points): 2.0 min on 16 vCPUs (AMD EPYC).", "Together these used 96 vCPU-minutes."]}}